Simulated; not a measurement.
{"formula": "Ni2Fe3Sb(PO4)6", "space_group": "R3", "property": "orbital make-up of the electronic states", "method": {"name": "r²SCAN+U (U = 2.4 eV on Ni and 2.5 eV on Fe), with Löwdin's projections of the states", "program": "our DFT code", "known_error": "In our tests on eleven compounds of Cr to Ni, VASP's U, which acts on other orbitals than our DFT code's, gave the d states 1 to 9 points more of the valence edge, in one made the lowest empty state another band's, and moved the d states' centre up by up to 0.4 eV and the anion's p down by up to 0.6 in the five where those were compared, while another choice of orbitals often changes a share by 10 to 60% of itself."}, "notes": ["Our DFT code projects the states on free atoms' orbitals, made orthogonal by Löwdin's method, and our own script averages over energy, so counts and shares are approximate.", "A shell's centre is the mean energy of the middle 80% of its filled states, over all its element's atoms, and its marks are the means around their 10% and 90% points. Its count includes its share of the bonds, so a formally empty shell has one too.", "What a shell has below the lowest energy that is counted, as in the 2s bands of N, O and F, is left out, so its count can be short.", "Energies are from the valence-band top, and states are counted down to −12 eV, or −17 for Sb 5s. A shell may have gaps between its marks, so its centre is a mean and needn't be a level. Weight in a distant band can pull a mark far out, and the centre too.", "The U lowers the filled states of the shell that it acts on and raises the empty ones, so these figures depend on its size.", "The shares of the highest filled and the lowest empty state are means over any states that are degenerate with them. Those within 0.3 eV can differ, since a flatter band nearby can outweigh that state.", "The rest of the states lies in shells that aren't named, such as most elements' outer s, or in no orbital, as between the atoms. Most metals' empty p shells aren't projected on, so their neighbours' counts and shares take in part of that weight.", "These states are calculated without spin–orbit coupling, which would split Sb 5p.", "The remaining notes are on the crystal's structure and ground state.", "In our tests on oxides, the gap in r²SCAN with a U missed measured ones by 0.5 eV on average, and was about as often too wide as too narrow.", "r²SCAN+U can choose the wrong magnetic order, or give one to a crystal that really has none."], "caution": "The crystal's structure or ground state is in some doubt; see the notes after the results.", "values": {"filled_shells": {"Ni 3d": {"electrons_per_atom": 8.2, "centre_eV": -2.93, "lower_mark_eV": -5.4, "upper_mark_eV": -1.4}, "Fe 3d": {"electrons_per_atom": 5.6, "centre_eV": -5.6, "lower_mark_eV": -7.7, "upper_mark_eV": -1.7}, "Sb 5s": {"electrons_per_atom": 0.7, "centre_eV": -10.45, "lower_mark_eV": -11.3, "upper_mark_eV": -4.7}, "Sb 5p": {"electrons_per_atom": 1.1, "centre_eV": -7.18, "lower_mark_eV": -9.4, "upper_mark_eV": -3.3}, "P 3p": {"electrons_per_atom": 1.0, "centre_eV": -5.29, "lower_mark_eV": -7.7, "upper_mark_eV": -2.3}, "O 2p": {"electrons_per_atom": 5.1, "centre_eV": -3.09, "lower_mark_eV": -7.2, "upper_mark_eV": -0.6}}, "shares_within_0.3_eV_of_the_valence_band_top_percent": {"O 2p": 92, "Fe 3d": 5, "Ni 3d": 1, "the rest": 2}, "shares_within_0.3_eV_of_the_conduction_band_bottom_percent": {"Fe 3d": 89, "O 2p": 8, "P 3p": 1, "Ni 3d": 1, "the rest": 2}, "shares_of_the_highest_filled_state_percent": {"O 2p": 99, "the rest": 1}, "shares_of_the_lowest_empty_state_percent": {"Fe 3d": 89, "O 2p": 7, "P 3p": 1, "Sb 5s": 1, "the rest": 2}, "other_spins_edge_below_the_valence_band_top_eV": 0.03, "other_spins_edge_above_the_conduction_band_bottom_eV": 0.12, "top_and_bottom_have_opposite_spins": false}, "structure": {"cell": {"a": 8.567, "c": 20.5}, "sites": [["Ni", "3a", 0, 0, -0.0011], ["Ni", "3a", 0, 0, 0.4936], ["Fe", "3a", 0, 0, 0.1384], ["Fe", "3a", 0, 0, 0.3498], ["Fe", "3a", 0, 0, 0.6368], ["Sb", "3a", 0, 0, 0.8512], ["P", "9b", 0.0037, 0.7077, 0.243], ["P", "9b", 0.0366, 0.3674, 0.4089], ["O", "9b", 0.0035, 0.1989, 0.8059], ["O", "9b", 0.0008, 0.8013, 0.3048], ["O", "9b", 0.0142, 0.1803, 0.4199], ["O", "9b", 0.0142, 0.8367, 0.9178], ["O", "9b", 0.1413, 0.6782, 0.8485], ["O", "9b", 0.1462, 0.4655, 0.3501], ["O", "9b", 0.1654, 0.6788, 0.2345], ["O", "9b", 0.1688, 0.4824, 0.7354]], "relaxed_in": "r²SCAN+U (U = 2.4 eV on Ni and 2.5 eV on Fe)", "starting_structure": "a calculated one from the Materials Project"}, "ground_state": {"method": "r²SCAN+U", "program": "our DFT code", "energy_above_hull_meV_per_atom": 22, "magnetic_order": "ferrimagnetic", "kind_of_order_is_decided_in_this_method": false}, "notes_on_the_results": {"notes": ["The remaining notes are on the crystal's structure and ground state.", "The magnetic order is undecided, since the lowest states are too close to rank with confidence."]}, "run_times": {"this_property": ["Our DFT code, r²SCAN+U single point with density of states (36 atoms, 4×4×4 k-mesh, 8×8×8 k-mesh for the density of states, spin-polarised): 4.2 min on 16 vCPUs (AMD EPYC)."]}}